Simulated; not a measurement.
{"formula": "MgNH", "space_group": "P6/m", "property": "point defect", "of": {"defect": "S on N's site", "site_is_one_of": [["N", "6j", 0.1376, 0.632, 0], ["N", "6k", 0.0756, 0.3459, 0.5]]}, "method": {"name": "r²SCAN supercell at one k-point, searched from several starting structures in PBEsol, corrected for its size, and set against HSE06's band edges", "program": "VASP 6.6.1, with our DFT code for the band edges and the permittivity, and pydefect 0.10.1 for the correction"}, "notes": ["Charges from +1 to −1 were calculated, in a supercell of 108 atoms whose images lie 11.0 Å apart. There, at one mean-value k-point, away from Γ, VASP relaxed twelve defect structures with PBEsol, and then, with r²SCAN, the best at each charge that the defect held. A relaxation stops, often at its first step in the second functional, once it is predicted to gain under 4 meV more in the first or 8 meV in the second, and that gain is counted. One that runs out of steps may have up to 50 meV left. The size correction (after Kumagai and Oba) uses a static permittivity of 5.3 to 7.4 by axis.", "Only the nearest neighbours are listed, so longer bonds may be left out.", "The remaining notes are on the crystal's structure and ground state.", "A real form can lie above another if it is made at high pressure or temperature. DFT can also misrank two forms, as r²SCAN puts rutile above anatase, and hcp Co above bcc.", "The gap in r²SCAN is typically 20 to 30% too narrow, by our tests."], "caution": "Some of these results are doubtful; see the notes after them.", "structure": {"cell": {"a": 11.551, "c": 3.683}, "sites": [["Mg", "6j", 0.0709, 0.4269, 0], ["Mg", "6k", 0.1342, 0.7181, 0.5], ["N", "6j", 0.1376, 0.632, 0], ["N", "6k", 0.0756, 0.3459, 0.5], ["H", "6j", 0.2377, 0.6649, 0], ["H", "6k", 0.0571, 0.2493, 0.5]], "relaxed_in": "r²SCAN", "starting_structure": "a measured one from the Crystallography Open Database"}, "values": {"stable_charges": null, "transition_levels": null, "formation_energy_with_fermi_level_at_valence_band_top_eV": null, "formation_energy_with_fermi_level_in_mid_gap_eV": null}, "ground_state": {"method": "r²SCAN", "program": "our DFT code", "energy_above_hull_meV_per_atom": 6, "magnetic_order": "none"}, "notes_on_the_results": {"notes": ["The band edges are HSE06's, by our DFT code, 3.5 eV apart. Aligned by the mean electrostatic potential, HSE06's valence-band top lies 0.62 eV below r²SCAN's, and its conduction-band bottom 0.13 eV above r²SCAN's, whose gap is 2.76 eV with the supercell's settings. Unless it is said below, a deep level stays put while those edges move, so its depth changes by that edge's shift.", "The defect's levels aren't settled, since at a charge of +1 a run didn't finish or didn't settle, and at a charge of −1 the whole cell rearranged.", "The study goes on without counting those runs of the defect, so none of the numbers below is settled. The perfect crystal itself may gain by the distortion that one of the defect's states sets off. As the Fermi level rises through the gap, the defect's charge goes from +1 to −1. (+1/−1) lies 2.80 eV above the valence-band top and 0.70 eV below the conduction-band bottom. It takes more than one electron at once (negative U), and there the charge 0 lies 0.37 eV higher.", "At a charge of +1, it has 1 H at 1.34 Å, where N had 1 H at 1.03 Å, and lies 0.3 Å off the site. At a charge of −1, it has 4 Mg at 2.40 to 2.46 Å, where N had 1 H at 1.03 Å and 4 Mg at 2.08 to 2.15 Å (of which 1 H is now 4.37 Å away), and lies 0.4 Å off the site, and one H atom has moved 3.9 Å away from the defect's site.", "Formation energy, not settled: 1.60 eV with the Fermi level in mid-gap (−0.16 eV at the valence-band top and 1.94 eV at the conduction-band bottom), with chemical potentials, counted from the elements at 0 K, of −2.50 eV for S and −1.03 eV for N, in equilibrium with N₂ gas at 1000 K and 1 bar, solid Mg₃N₂ from the Materials Project and solid MgS from the Materials Project. By these energies the crystal can't form from H₂ and N₂ at 1000 K and 1 bar (−0.71 eV for H and −1.03 eV for N), so the growth that needs the least of those gases is taken, whether or not it is the best. Where the energy is below zero, the defect would form until it had moved the Fermi level.", "At a charge of −1 the defect can capture a hole from the valence-band top, which frees 2.43 eV. Its luminescence isn't settled, since its levels aren't, so these numbers are only for information. The atoms then rearrange, by 3.5 amu^½ Å in mass-weighted distance, and give 0.71 eV to phonons, so the emission peaks at 1.72 eV. Of that relaxation, 0.26 eV is the correction for the cell's size, mostly for the ions' polarisation beyond it. The motion and its forces are only those within the cell. An atom moves by 1.5 Å or more, so that distance is too long if a like site lies nearer. By the forces that set off that motion, the phonons' mean energy is 79 meV, and so the Huang–Rhys factor is 9.0. That makes the band 0.56 eV wide at half its height in the cold, and 0.59 eV at 300 K. The two states' parabolas cross 1.0 eV up, which is the classical barrier to capture without light. Any error in HSE06's gap passes into these energies. This capture is at the level (0/−1), 2.43 eV above the valence-band top and 1.08 eV below the conduction-band bottom. That isn't among the levels above, since the state at a charge of 0 misses being stable by 0.37 eV where it comes nearest. In that state, with one unpaired electron and 85% of the atoms' spin on one H and one S, it has 1 H at 1.81 Å and 4 Mg at 2.36 to 2.52 Å, where N had 1 H at 1.03 Å and 4 Mg at 2.08 to 2.15 Å, and lies 0.5 Å off the site, and one H atom has moved 1.3 Å away from the defect's site.", "At a charge of +1 and −1 at least one starting structure didn't settle, or rearranged the whole cell, and is left out. It didn't settle on every site, so a lower one may have been missed.", "These further numbers aren't settled. Another state at a charge of −1 isn't counted, since the whole cell rearranged. If it is counted, then by r²SCAN's own states, at +1, 0 and −1, (+1/−1) lies 0.87 eV below the conduction-band bottom.", "The remaining notes are on the crystal's structure and ground state.", "The crystal lies 6 meV per atom above another structure of this formula, one from our own calculations in space group Pnma."], "on_the_method": {"known_error": "Twenty donors' levels were 0.15 eV from measured ones on average, but the seven deeper than 0.1 eV were 0.4 off and the worst 1.4; formation energies were 0.5 eV off for Schottky and Frenkel pairs, nearly all in halides, and a like calculation of neutral oxygen vacancies was 0.8 eV off."}}, "run_times": {"this_property": ["Our DFT code, r²SCAN single point (36 atoms, 24 k-points): 11 s on 4 vCPUs (Intel Xeon).", "Our DFT code, HSE06 single point with band energies (36 atoms, 24 k-points, bands at 4 k-points): 2.4 min on 16 vCPUs (Intel Xeon).", "Our DFT code, r²SCAN single point with band energies (36 atoms, 72 k-points, bands at 4 k-points): 7 s on 16 vCPUs (AMD EPYC).", "Our DFT code, r²SCAN DFPT Γ-point phonons, permittivity and Born charges with their ground state (36 atoms, 72 k-points, further k-points of its own for the field's response): 1.7 min on 16 vCPUs (AMD EPYC).", "pydefect, finite-size charge corrections, 14 runs: 2 to 3 s each on 4 vCPUs (AMD EPYC), summing to 37 s.", "Its runs, timed or not, include those on the perfect crystal, and any on an element, but not those behind its hull of competing phases."]}}